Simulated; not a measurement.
{"formula": "La3SnO", "space_group": "C2/m", "property": "orbital make-up of the electronic states", "method": {"name": "r²SCAN+rVV10, with Löwdin's projections of the states", "program": "our DFT code", "known_error": "In our tests on 61 crystals, our DFT code and VASP agreed within 0.05 eV on a centre and 1 point on a share nine times in ten, but another choice of orbitals often changes a share by 10 to 60% of itself, and typically moves a centre by 0.1 eV, or by 0.3 for an early metal's d and 0.7 for a metal's p."}, "notes": ["Our DFT code projects the states on free atoms' orbitals, made orthogonal by Löwdin's method, and our own script averages over energy, so counts and shares are approximate.", "A shell's centre is the mean energy of the middle 80% of its filled states, over all its element's atoms, and its marks are the means around their 10% and 90% points. Its count includes its share of the bonds, so a formally empty shell has one too.", "What a shell has below the lowest energy that is counted, as in the 2s bands of N, O and F, is left out, so its count can be short.", "Energies are from the Fermi level, and states are counted down to −12 eV, or −17 for Sn 5s. A shell may have gaps between its marks, so its centre is a mean and needn't be a level. Weight in a distant band can pull a mark far out, and the centre too.", "Densities of states are of both spins, and are converged to about 5%, except beside narrow peaks and in dips. Those at the Fermi level are averaged over about 0.1 eV, so beside a steep edge they take in its tail.", "The rest of the states lies in shells that aren't named, such as most elements' outer s, or in no orbital, as between the atoms. Most metals' empty p shells aren't projected on, so their neighbours' counts and shares take in part of that weight.", "The d shell of La is wide enough to take in part of the neighbours' states, so its weight in the filled states and at the Fermi level can be too high.", "The f shell of La is empty in the free atom, so its count is mixed in from other states, and its weight in the filled states and at the Fermi level depends much on the projection.", "These states are calculated without spin–orbit coupling, which would split Sn 5p."], "structure": {"cell": {"a": 14.555, "b": 4.82, "c": 8.931, "beta": 111.72}, "sites": [["La", "2a", 0, 0, 0], ["La", "2c", 0, 0, 0.5], ["La", "4i", 0.2512, 0, 0.3584], ["La", "4i", 0.3341, 0, 0.0052], ["Sn", "4i", 0.4391, 0, 0.7129], ["O", "4i", 0.1849, 0, 0.0738]], "relaxed_in": "r²SCAN+rVV10", "starting_structure": "a calculated one from the Alexandria database"}, "values": {"filled_shells": {"La 5d": {"electrons_per_atom": 1.9, "centre_eV": -1.84, "lower_mark_eV": -6.0, "upper_mark_eV": -0.2}, "La 4f": {"electrons_per_atom": 0.1, "centre_eV": -2.3, "lower_mark_eV": -5.6, "upper_mark_eV": -0.2}, "Sn 5s": {"electrons_per_atom": 1.4, "centre_eV": -7.05, "lower_mark_eV": -7.3, "upper_mark_eV": -6.3}, "Sn 5p": {"electrons_per_atom": 3.0, "centre_eV": -1.68, "lower_mark_eV": -2.5, "upper_mark_eV": -1.0}, "O 2p": {"electrons_per_atom": 4.7, "centre_eV": -5.33, "lower_mark_eV": -5.9, "upper_mark_eV": -4.7}}, "states_at_the_fermi_level_per_eV_per_atom": 0.62, "mean_states_per_eV_per_atom_in_ranges_from_the_fermi_level": {"−1.5 to 0 eV": 0.67, "−0.3 to 0 eV": 0.8, "0 to 0.3 eV": 0.58, "0 to 1.5 eV": 1.06}, "shares_at_the_fermi_level_percent": {"La 5d": 77, "La 4f": 7, "Sn 5p": 6, "O 2p": 1, "the rest": 9}, "states_at_the_fermi_level_per_eV_per_atom_of_its_element": {"La 5d": 0.8, "La 4f": 0.072, "Sn 5s": 0.01, "Sn 5p": 0.17, "O 2p": 0.037}}, "ground_state": {"method": "r²SCAN+rVV10", "program": "our DFT code", "energy_above_hull_meV_per_atom": 93, "magnetic_order": "none"}, "notes_on_the_results": {"notes": ["Within 1.5 eV of the Fermi level the density of states, per eV and atom and averaged over about 0.1 eV, is highest (2.19) at the upper end of that range. Within 1.5 eV of the Fermi level it is lowest (0.28) at −0.95 eV.", "The remaining notes are on the crystal's structure and ground state.", "The crystal lies 93 meV per atom above another structure of this formula, one from Alexandria in space group Pm-3m."]}, "run_times": {"this_property": ["Our DFT code, r²SCAN+rVV10 single point with density of states (10 atoms, 320 k-points, 1,800-point k-mesh for the density of states): 2.1 min on 16 vCPUs (Intel Xeon)."]}}